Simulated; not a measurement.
{"formula": "Pr2Be2GeO7", "space_group": "P-42_1m", "property": "band gap under pressure", "method": {"name": "r²SCAN, from cells of slightly less and more volume with the shape and atoms relaxed, at 0 K", "program": "our DFT code", "known_error": "In our tests of r²SCAN on nine mostly stiff crystals without moments, the gap's dE/d ln V was on average 1.0 eV from the measured one and its dE/dP 7 meV per GPa, though a soft crystal's error per GPa can be many times that; none of those tests used our PAW files with 4f in the core."}, "notes": ["With 4f held in the core, the band edges are those of the other electrons, and the real crystal may have a 4f level between them.", "The remaining notes are on the crystal's structure and ground state.", "Pr is calculated as trivalent, with its 4f electrons held in the core, so their moment and levels are left out. Its PAW file is pslibrary's, regenerated with an added f projector that was set by agreement with VASP.", "Pr's filled 4f level can really lie above the anions' bands, and narrow the gap greatly.", "The gap in r²SCAN is usually too narrow, unless a real 4f level lies inside it."], "structure": {"cell": {"a": 7.627, "c": 4.925}, "sites": [["Pr", "4e", 0.1597, 0.6597, 0.4956], ["Be", "4e", 0.367, 0.867, 0.0392], ["Ge", "2a", 0, 0, 0], ["O", "2c", 0, 0.5, 0.8324], ["O", "4e", 0.3583, 0.8583, 0.7196], ["O", "8f", 0.0769, 0.1732, 0.7987]], "relaxed_in": "r²SCAN", "starting_structure": "a measured one from the Crystallography Open Database"}, "values": {"gap_slope_with_pressure_meV_per_GPa": 18.5, "gap_slope_with_log_volume_eV": -2.9, "least_direct_gap_slope_with_log_volume_eV": -2.9, "hydrostatic_bulk_modulus_GPa": 157}, "ground_state": {"method": "r²SCAN", "program": "our DFT code", "energy_above_hull_meV_per_atom": 0, "band_gap_eV": 5.03, "magnetic_order_without_4f_moments": "none"}, "notes_on_the_results": {"notes": ["With 2% less and more volume (steps of 0.02 in ln V), and the shape and atoms relaxed, the pressure changes by +3.26 and −3.00 GPa, which is a bulk modulus of 157 GPa. Each 1% of volume changes a by 0.31% and c by 0.39%.", "The r²SCAN gap changes by +57 meV when squeezed and by −59 meV when stretched, so dE/d ln V is −2.90 eV and dE/dP is 18.5 meV per GPa.", "The gap stays direct, so the least direct gap has nearly the same slope."]}, "run_times": {"this_property": ["Our DFT code, r²SCAN relaxation in a fixed cell, 5 runs (24 atoms, 128 k-points): from 12 s (1 step) to 27 s (4 steps) on 16 vCPUs (AMD EPYC), summing to 98 s.", "Our DFT code, r²SCAN single point with band energies, 3 runs (24 atoms, 45 k-points, bands at 31 k-points): 12 to 14 s each on 16 vCPUs (AMD EPYC), summing to 38 s.", "Together these used 36 vCPU-minutes."]}}